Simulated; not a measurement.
{"formula": "Rb3NaMn2Br8", "space_group": "P-3m1", "property": "relaxed structure and formation energy", "method": {"name": "r²SCAN+U+rVV10 (U = 1.7 eV on Mn)", "program": "dft", "known_error": "On oxides and halides with a U in our tests, it missed measured formation enthalpies by 0.03 eV per atom and volumes by 2% on average. Its competing phases and elements may have used any of our builds. Put on one zero, their energies agreed within 0.13 meV per atom in nine of ten, but about one magnetic run in fifty ended in another state."}, "notes": ["A learned potential took the relaxation's first steps, and DFT finished it. No distortion of lower symmetry was looked for, except any that an order of spins or orbitals brings, so the crystal may be unstable against one.", "The hull is built from a list of measured and predicted phases of these elements, in the same method. Most of those were relaxed by a learned potential and then loosely by DFT, which in a few left the potential's cell as it was.", "The energies of the metals with a U, and of O₂, F₂ and Cl₂, each have a shift that is fitted to measured formation enthalpies.", "A label such as Rb1 counts that element's sites, in the structure's order.", "The formation energy is relative to bcc Rb, bcc Na, Mn's fitted energy and solid Br₂.", "Our list of phases has no other structure of this formula, so none was compared.", "Its gap is called direct or indirect in the zone of the magnetic cell, which is twice as large as the crystal's primitive cell and folds its bands.", "In our tests on five chlorides and bromides, the gap in r²SCAN with a U was up to 1.5 eV too narrow.", "r²SCAN+U+rVV10 can choose the wrong magnetic order, or give one to a crystal that really has none."], "values": {"formation_energy_eV_per_atom": -1.615, "energy_above_hull_meV_per_atom": 60, "band_gap_eV": 4.1, "gap_is_direct": true, "least_direct_gap_eV": 4.1, "density_g_per_cm3": 3.5, "volume_Å3_per_atom": 34.84, "magnetic_order": "antiferromagnetic", "kind_of_order_is_decided_in_this_method": true, "net_moment_μB_per_formula_unit": 0.0, "dimensions_of_bonding": 3, "is_polar": false, "nearest_neighbours_Å": {"Mn–Br": 2.44, "Na–Br": 2.84, "Rb–Br": 3.25}, "neighbours": {"Rb1": "6 Br at 3.70 Å", "Rb2": "10 Br (1 at 3.25, 3 at 3.62 and 6 at 3.91 Å)", "Na": "6 Br at 2.84 Å [NaBr₆ octahedron, angles 83 to 97°]", "Mn": "4 Br (1 at 2.44 and 3 at 2.51 Å) [MnBr₄ tetrahedron, angles 101 to 117°]", "Br1": "1 Mn at 2.44 Å and 1 Rb at 3.25 Å", "Br2": "1 Mn at 2.51 Å, 1 Na at 2.84 Å and 4 Rb (1 at 3.62, 1 at 3.70 and 2 at 3.91 Å)"}, "shortest_distances_of_other_pairs_Å": {"Rb–Mn": 3.97}, "lowest_mixture_of_other_formulas": [{"formula": "RbMnBr3", "space_group": "Pnma", "share_of_atoms": 0.595, "formation_energy_eV_per_atom": -1.585, "structure_is_by_analogy": true}, {"formula": "Rb4MnBr6", "space_group": "R-3c", "share_of_atoms": 0.262, "formation_energy_eV_per_atom": -1.812, "structure_is_by_analogy": true}, {"formula": "NaBr", "space_group": "Fm-3m", "share_of_atoms": 0.143, "formation_energy_eV_per_atom": -1.8, "structure_is_from": "the Materials Project"}], "energy_above_that_mixture_meV_per_atom": 60}, "structure": {"cell": {"a": 7.639, "c": 9.653}, "sites": [["Rb", "1a", 0, 0, 0], ["Rb", "2d", "1/3", "2/3", 0.3953], ["Na", "1b", 0, 0, 0.5], ["Mn", "2d", "1/3", "2/3", 0.8063], ["Br", "2d", "1/3", "2/3", 0.0587], ["Br", "6i", 0.1639, 0.8361, 0.6896]], "relaxed_in": "r²SCAN+U+rVV10 (U = 1.7 eV on Mn)", "before_relaxation": {"source": "a calculated one from the Alexandria database", "space_group": "P-3m1", "cell": {"a": 7.898, "c": 9.816}, "sites": [["Rb", "1a", 0, 0, 0], ["Rb", "2d", "1/3", "2/3", 0.3829], ["Na", "1b", 0, 0, 0.5], ["Mn", "2d", "1/3", "2/3", 0.7954], ["Br", "2d", "1/3", "2/3", 0.0429], ["Br", "6i", 0.1667, 0.8333, 0.6879]]}}, "notes_on_the_results": {"notes": ["Through its 6 Br, Na shares corners with 6 Mn. Through its 4 Br, Mn shares corners with 3 Na. That count leaves out Rb.", "Occupations of the d shells' natural orbitals, out of 1 for each spin, with U = 1.7 eV on Mn: Mn, majority 1.00 × 4, 0.99 and minority 0.08 × 3, 0.04, 0.03."]}, "run_times": {"relaxation_and_ground_state": ["The learned potential PET-OMat, first guess at the structure, which DFT may not use (14 atoms): 7 s on 4 vCPUs (AMD EPYC).", "r²SCAN+U+rVV10 single point, 7 runs (spin-polarised): from 20 s (14 atoms, 36 k-points, light settings) to 34 s (14 atoms, 18 k-points) on 4 vCPUs (Intel Xeon), summing to 3.3 min.", "r²SCAN+U+rVV10 single point, 8 runs (spin-polarised): from 10 s (28 atoms, 18 k-points, light settings) to 73 s (28 atoms, 72 k-points) on 16 vCPUs (Intel Xeon), summing to 3.1 min.", "r²SCAN+U+rVV10 relaxation (14 atoms, 18 k-points, spin-polarised, 7 steps): 14 s on 16 vCPUs (Intel Xeon).", "r²SCAN+U+rVV10 single point with band energies, 2 runs (28 atoms, 72 k-points, spin-polarised): 55 s (bands at 58 k-points) and 60 s (bands at 5 k-points) on 16 vCPUs.", "Together these used 98 vCPU-minutes."]}}